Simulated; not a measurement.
{"formula": "Ti", "space_group": "Fmmm", "property": "surface energy and work function", "of": {"face": "(0 0 1)", "termination": "Ti, with Ti at 2.40 Å beneath it as cut"}, "method": {"name": "r²SCAN on a slab", "program": "dft", "known_error": "In our r²SCAN tests on four faces of Fe and Ni, work functions were 0.25 to 1.0 eV too low, and Fe's mean surface energy matched measurement; other magnets' are untested."}, "notes": ["The slab was started in the crystal's magnetic order, and no other was tried at the face.", "The surface stress is rough: in our test on one face of a metal, it went from 0.8 to 1.9 N/m with the mesh and the thickness.", "The moments are sizes, for each element's outermost atoms, however deep those lie. Each is within a sphere whose radius is about 0.4 of its atom's shortest bond, so a change in that bond at the face changes the value by that alone.", "The cut breaks 54.5 Ti–Ti (2.94 to 3.23 Å) bonds per nm², for the two new faces together.", "The slab is bare and stoichiometric. A learned potential (PET-OMat) chose its cut and starting positions, from which r²SCAN relaxed it. A reconstruction may have been missed, and no other thickness was tried.", "The remaining notes are on the crystal's structure and ground state.", "A non-collinear magnetic order, of which none was calculated, may be lower.", "r²SCAN can give a metal moments that are too large, or that the real one lacks, and can choose the wrong order."], "caution": "The crystal's structure or ground state is in some doubt; see the notes after the results.", "structure": {"cell": {"a": 3.405, "b": 4.309, "c": 4.805}, "sites": [["Ti", "4a", 0, 0, 0]], "relaxed_in": "r²SCAN", "starting_structure": "a calculated one from the Materials Project", "slab": {"atoms": 8, "thickness_A": 19.2, "surface_cell": {"a": 2.75, "b": 2.75, "gamma": 103.4}}}, "values": {"surface_energy_J_per_m2": 1.79, "work_function_eV": 4.08, "tensile_surface_stress_averaged_over_directions_N_per_m": -0.9, "outer_atoms_move_out_from_slab_middle_A": {"Ti": -0.17}, "moment_within_spheres_of_topmost_atoms_μB": {"Ti": 1.09}, "their_moment_within_spheres_in_the_crystal_μB": {"Ti": 0.78}}, "measured": ["Measured on Ti (P63/mmc): mean surface energy 1.7 J/m².", "Measured on Ti (phase not stated): mean surface energy 1.69 J/m² (at the melting point).", "Measured on Ti (phase not stated): mean surface energy 1.7 J/m² (high temperature, printed temperature unit doubtful).", "Measured on Ti (P63/mmc): work function 4.33 eV (clean surface in vacuum).", "Measured on Ti (P63/mmc): work function 4.3 eV (typical literature value).", "Measured on Ti (P63/mmc): work function 4.1 eV (approximate value, photoelectric threshold)."], "ground_state": {"method": "r²SCAN", "program": "dft", "energy_above_hull_meV_per_atom": 81, "magnetic_order": "antiferromagnetic"}, "notes_on_the_results": {"notes": ["The remaining notes are on the crystal's structure and ground state.", "The crystal's relaxation began in space group Im-3m with 1 atom in the primitive cell, and didn't keep that symmetry.", "The crystal lies 81 meV per atom above another structure of this formula, one from the Materials Project in space group P6/mmm.", "Against the structure on which the magnetic orders were first compared, the lowest one's relaxation strains the crystal by up to 7.8%."]}, "run_times": {"this_property": ["The learned potential PET-OMat, first guess at the structure, which DFT may not use (2 atoms): 12 s on 4 vCPUs (AMD EPYC).", "The learned potential PET-OMat, screening and relaxations of candidate slabs, 4 runs (at most 96 atoms): from 14 s (1 face) to 65 s (12 faces) on 16 vCPUs (Intel Xeon), summing to 2.1 min.", "r²SCAN relaxation in a fixed cell, 3 runs (spin-polarised, cell with vacuum): from 20 s (14 atoms, 88 k-points, 4 steps) to 54 s (14 atoms, 98 k-points, 10 steps) on 16 vCPUs (AMD EPYC), summing to 98 s.", "r²SCAN single point, 3 runs (spin-polarised, cell with vacuum): from 32 s (14 atoms, 192 k-points) to 51 s (14 atoms, 200 k-points) on 16 vCPUs (AMD EPYC), summing to 2.0 min.", "r²SCAN single point, 3 runs (2 atoms, spin-polarised): from 20 s to 58 s (both of those: 5,600 k-points) on 4 vCPUs (AMD EPYC), summing to 1.9 min.", "Together these used 1.7 vCPU-hours.", "These runs were for 3 cuts of its faces together."]}}